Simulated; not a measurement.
{"material": "amorphous SiO₂/largely crystalline HfO₂ with an oxide layer of 75% Li and 25% Dy", "family": "dipole layers between amorphous silica and largely crystalline hafnia", "design": {"dopant": "Li", "codopant": "Dy", "share": 25}, "added_cations_1e14_per_cm2": {"Dy": 1.81, "Li": 5.44}, "method": "Learned potentials made this structure. NEP89 quenched the two films, and PET-MAD relaxed them, and then, with every mass set to 25 u, melted the middle of the stack at 5000 K, held it at 3200 K for 4.5 ps, cooled it to 1400 K in 9 ps and then to 100 K, and relaxed it. r²SCAN in our DFT code at 500 eV (PAW, Γ point, dipole correction) then relaxed it for up to 12 steps, towards 0.12 eV/Å. Atoms tagged 0 stayed where the potentials put them, and those tagged 2 moved as one body. The undoped stacks' and crystalline oxides' values were calculated beforehand in our DFT code, with the same PAW files. A threshold shift is the vacuum step of a blank, which is the same stack with a layer of HfO₂, less this stack's. The learned potential is poor for open 4f shells, so it melted Y in place of Dy, and only the DFT relaxation tells the two apart. There Dy is trivalent, with its 4f electrons held in the core, so their levels are left out of the gap.", "check_against_measurements": "This method missed its check: for six elements, differences between mean shifts were 0.32 V off, where 0.25 was allowed and predicting no change gives 0.44. That supports a large change's direction, and not its size. The other quantities are unchecked. Measured with Dy alone, in other stacks: about −0.25 V from a 1 nm cap, of which an unknown share reached the interface (Van Elshocht et al., Journal of Vacuum Science and Technology B 27, 209, 2009). No measured shift was compared for Li.", "limits": "There is no silicon channel, gate metal or fixed charge, and the layer was put at the interface by hand. The potentials have no explicit long-range electrostatics. PET-MAD's energies favour large dipoles more than r²SCAN's do, so it probably exaggerates differences between layers. The slab's free faces can set its gap. The melt's height is fixed by an assumed volume for each oxide, which the added thickness mostly repeats.", "note": "This is one small glass. Its step scatters from glass to glass by 0.6 to 1.2 V, depending on the layer, so only the mean of many is a prediction. A state's shares are as our DFT code divides it among the atoms, and another division would give other shares.", "caution": "Some of these results are doubtful; see the notes after them.", "zero_of_the_shifts": "The blank only adds HfO₂ to HfO₂, which should shift nothing, yet its vacuum step lies 0.26 ± 0.05 V from that of the stack with no layer, for an unknown cause. So the zero of these shifts is unsure by about that much, and those from the blank were mostly more negative than the measured ones.", "threshold_shift_of_all_cells_V": {"mean": -0.707, "standard_error": 0.075, "cells": 128, "mean_from_the_stack_with_no_layer": -0.443}, "r2SCAN": {"vacuum_step_hafnia_less_silica_eV": -0.133, "slab_gap_eV": 3.805, "highest_filled_state_shares": {"O": 0.94, "Si": 0.0, "Hf": 0.04, "Li": 0.02, "Dy": 0.0}, "lowest_empty_state_shares": {"O": 0.67, "Si": 0.3, "Hf": 0.01, "Li": 0.01, "Dy": 0.01}, "threshold_shift_V": -0.843, "largest_force_left_eV_per_angstrom": 0.117, "dopants": {"Dy": {"effective_coordination_number": 4.66, "oxygen_bond_angstrom": 2.233, "share_of_its_oxygens_on_Si": 0.5, "share_of_its_oxygens_on_Hf": 0.5}, "Li": {"effective_coordination_number": 3.32, "oxygen_bond_angstrom": 1.944, "share_of_its_oxygens_on_Si": 0.41, "share_of_its_oxygens_on_Hf": 0.65}}, "Si_O_Si_bridges": 44, "oxygens_on_one_Si": 8, "O_O_bonds": 0}, "structure_from_the_learned_potentials": {"cell_angstrom": [10.5, 10.5, 28.0], "elements": "O O O O O O Si O Si Si Si O O O O O Si Si Si O O O O O O Si Si Si O O O Si O O O O Si O O O O Si O O O O Si Si O O Si Si O O Si O O O O O Si Si Si Si O O O Si O O O Si O O Hf O O Hf O Hf O O O Hf O Hf O O O O Hf O Hf Hf Hf Hf O O O O O O Hf O O O Hf O Hf O O O O Hf O O Hf Hf O O O Hf O O Hf O Hf O O O Hf Hf O O O Hf Hf O O O O Hf O O Li O Dy Dy O Li Li O Li O Li Li O O", "tags": "10111001101101000101001001100010000101111001000010001111001111100101010121112212222122111221211121121122211112112222121221122112211122122111222111111111111111", "positions_angstrom": [[7.775, 2.672, 9.773], [5.072, 6.774, 6.552], [5.558, 6.166, 9.98], [8.009, 4.445, 11.683], [1.311, 8.404, 11.896], [7.881, 7.636, 6.215], [1.552, 8.604, 6.557], [6.228, 8.402, 10.991], [3.957, 6.09, 9.792], [4.148, 9.952, 6.39], [8.272, 0.307, 11.81], [3.3, 7.655, 10.119], [2.979, 3.093, 6.459], [3.032, 2.637, 11.35], [3.766, 5.393, 8.282], [9.77, 1.144, 8.646], [4.413, 2.364, 6.691], [6.499, 8.449, 12.629], [8.202, 1.289, 9.05], [3.461, 5.064, 10.898], [1.189, 4.68, 8.041], [5.832, 3.13, 6.383], [1.955, 0.382, 12.432], [2.469, 7.542, 7.422], [9.342, 5.638, 5.494], [1.664, 8.15, 10.326], [3.301, 1.127, 11.875], [9.357, 4.074, 5.94], [6.7, 7.83, 8.406], [0.802, 9.751, 7.421], [1.032, 6.798, 9.786], [0.252, 5.694, 8.902], [4.373, 0.968, 5.842], [9.897, 6.681, 7.901], [2.63, 5.498, 5.959], [8.152, 6.751, 10.422], [3.447, 0.871, 8.844], [7.736, 1.828, 12.218], [1.054, 9.592, 9.791], [5.654, 3.327, 11.35], [9.915, 6.196, 12.408], [7.42, 2.819, 6.662], [1.883, 1.278, 8.66], [4.17, 4.132, 13.296], [0.444, 3.66, 5.852], [4.423, 2.023, 8.279], [1.805, 4.212, 6.584], [0.62, 0.262, 8.66], [7.454, 9.774, 12.764], [3.784, 10.035, 7.982], [9.432, 7.019, 6.361], [6.34, 7.835, 6.829], [4.475, 1.136, 12.937], [9.891, 4.898, 9.993], [6.736, 7.262, 9.918], [2.937, 7.079, 13.917], [8.34, 2.939, 5.254], [7.462, 1.465, 7.596], [5.859, 6.919, 18.112], [3.73, 0.376, 10.407], [4.081, 3.826, 11.753], [9.055, 5.614, 11.223], [4.157, 7.929, 14.422], [3.541, 6.37, 7.007], [8.438, 3.956, 7.338], [7.928, 0.141, 10.19], [2.795, 9.296, 5.684], [7.263, 3.107, 11.234], [5.598, 9.187, 6.264], [9.858, 0.018, 12.038], [0.24, 7.899, 5.818], [0.744, 9.806, 12.631], [7.727, 3.106, 20.727], [3.961, 3.125, 17.286], [1.803, 6.887, 18.237], [0.223, 4.848, 14.845], [7.727, 10.108, 20.728], [3.888, 1.353, 21.225], [1.037, 1.492, 18.942], [1.223, 6.602, 22.32], [7.771, 1.355, 22.685], [10.255, 6.604, 20.926], [10.254, 3.104, 20.928], [8.0, 3.193, 18.643], [2.518, 4.852, 22.696], [1.224, 3.102, 22.32], [0.776, 8.498, 18.94], [4.983, 8.748, 13.207], [5.306, 1.277, 15.564], [7.77, 4.854, 22.683], [6.478, 3.101, 22.314], [3.39, 8.579, 18.724], [9.141, 4.853, 21.212], [2.248, 3.204, 18.549], [4.803, 5.011, 17.548], [7.748, 10.23, 18.468], [0.077, 1.352, 22.741], [1.286, 4.984, 18.36], [0.945, 7.319, 16.47], [5.331, 1.351, 22.746], [7.656, 4.053, 14.32], [3.697, 9.097, 15.507], [1.224, 10.101, 22.321], [0.076, 4.853, 22.742], [2.477, 6.606, 20.739], [8.973, 3.091, 16.905], [9.434, 3.426, 15.0], [9.003, 4.927, 19.119], [4.957, 1.345, 17.477], [10.253, 10.102, 20.929], [8.093, 6.373, 16.459], [3.59, 1.088, 18.956], [5.002, 10.102, 20.933], [6.477, 6.601, 22.314], [2.518, 1.356, 22.697], [5.33, 8.351, 22.746], [4.688, 8.234, 17.222], [9.141, 1.353, 21.213], [9.0, 1.332, 19.04], [2.476, 3.107, 20.737], [7.728, 6.606, 20.727], [7.78, 6.437, 18.474], [1.254, 10.376, 16.891], [2.518, 8.354, 22.694], [3.89, 8.352, 21.223], [8.461, 8.332, 18.886], [6.948, 5.916, 14.956], [5.33, 4.852, 22.745], [7.77, 8.354, 22.682], [10.004, 1.561, 15.006], [1.903, 10.149, 18.775], [10.426, 1.392, 17.133], [0.076, 8.351, 22.742], [5.002, 3.102, 20.933], [5.387, 7.308, 15.332], [6.478, 10.101, 22.315], [9.141, 8.352, 21.212], [5.575, 4.647, 15.672], [8.958, 10.256, 16.92], [6.62, 1.688, 18.382], [5.002, 6.601, 20.931], [3.888, 4.852, 21.224], [2.476, 10.108, 20.738], [3.734, 4.715, 19.195], [1.71, 9.121, 15.649], [5.86, 9.837, 17.676], [5.619, 2.874, 14.211], [0.777, 6.807, 14.075], [6.599, 4.565, 18.351], [4.526, 0.051, 14.422], [1.055, 4.715, 16.48], [3.482, 6.504, 17.093], [4.479, 9.115, 10.699], [0.445, 9.216, 14.099], [10.123, 8.606, 17.386], [9.528, 10.251, 14.993], [1.224, 2.877, 16.814], [7.106, 7.136, 13.29]]}, "structure_after_r2SCAN": {"cell_angstrom": [10.5, 10.5, 28.0], "elements": "O O O O O O Si O Si Si Si O O O O O Si Si Si O O O O O O Si Si Si O O O Si O O O O Si O O O O Si O O O O Si Si O O Si Si O O Si O O O O O Si Si Si Si O O O Si O O O Si O O Hf O O Hf O Hf O O O Hf O Hf O O O O Hf O Hf Hf Hf Hf O O O O O O Hf O O O Hf O Hf O O O O Hf O O Hf Hf O O O Hf O O Hf O Hf O O O Hf Hf O O O Hf Hf O O O O Hf O O Li O Dy Dy O Li Li O Li O Li Li O O", "tags": "10111001101101000101001001100010000101111001000010001111001111100101010121112212222122111221211121121122211112112222121221122112211122122111222111111111111111", "positions_angstrom": [[7.738, 2.663, 9.76], [5.072, 6.774, 6.552], [5.547, 6.162, 9.979], [7.984, 4.441, 11.641], [1.293, 8.411, 11.876], [7.881, 7.636, 6.215], [1.552, 8.604, 6.557], [6.212, 8.415, 10.959], [3.945, 6.096, 9.794], [4.148, 9.952, 6.39], [8.233, 0.29, 11.79], [3.294, 7.655, 10.118], [2.979, 3.093, 6.459], [2.98, 2.624, 11.283], [3.766, 5.393, 8.282], [9.77, 1.144, 8.646], [4.413, 2.364, 6.691], [6.45, 8.447, 12.603], [8.202, 1.289, 9.05], [3.435, 5.053, 10.868], [1.189, 4.68, 8.041], [5.832, 3.13, 6.383], [1.883, 0.39, 12.402], [2.469, 7.542, 7.422], [9.342, 5.638, 5.494], [1.655, 8.15, 10.322], [3.233, 1.124, 11.847], [9.357, 4.074, 5.94], [6.7, 7.83, 8.406], [0.802, 9.751, 7.421], [1.035, 6.801, 9.766], [0.252, 5.694, 8.902], [4.373, 0.968, 5.842], [9.897, 6.681, 7.901], [2.63, 5.498, 5.959], [8.141, 6.746, 10.392], [3.447, 0.871, 8.844], [7.718, 1.816, 12.186], [1.046, 9.587, 9.775], [5.617, 3.32, 11.341], [9.888, 6.21, 12.377], [7.42, 2.819, 6.662], [1.883, 1.278, 8.66], [4.057, 4.098, 13.261], [0.444, 3.66, 5.852], [4.423, 2.023, 8.279], [1.805, 4.212, 6.584], [0.62, 0.262, 8.66], [7.398, 9.775, 12.748], [3.784, 10.035, 7.982], [9.432, 7.019, 6.361], [6.34, 7.835, 6.829], [4.411, 1.133, 12.9], [9.886, 4.893, 9.979], [6.72, 7.261, 9.915], [2.857, 7.04, 13.841], [8.34, 2.939, 5.254], [7.462, 1.465, 7.596], [5.708, 6.907, 18.015], [3.702, 0.358, 10.399], [4.027, 3.804, 11.72], [9.034, 5.611, 11.203], [4.062, 7.911, 14.344], [3.541, 6.37, 7.007], [8.438, 3.956, 7.338], [7.904, 0.13, 10.164], [2.795, 9.296, 5.684], [7.226, 3.101, 11.229], [5.598, 9.187, 6.264], [9.813, -0.024, 11.99], [0.24, 7.899, 5.818], [0.692, 9.786, 12.616], [7.549, 3.095, 20.645], [3.8, 3.102, 17.204], [1.688, 6.844, 18.214], [0.045, 4.8, 14.814], [7.548, 10.096, 20.646], [3.71, 1.342, 21.143], [0.866, 1.452, 18.874], [1.045, 6.591, 22.238], [7.592, 1.344, 22.603], [10.077, 6.593, 20.844], [10.076, 3.092, 20.846], [7.83, 3.186, 18.563], [2.34, 4.841, 22.614], [1.045, 3.091, 22.238], [0.632, 8.457, 18.866], [4.9, 8.722, 13.112], [5.187, 1.248, 15.532], [7.592, 4.843, 22.601], [6.3, 3.09, 22.232], [3.252, 8.573, 18.658], [8.962, 4.842, 21.13], [2.091, 3.173, 18.469], [4.645, 4.992, 17.477], [7.582, 10.216, 18.388], [-0.101, 1.341, 22.658], [1.105, 4.97, 18.37], [0.802, 7.255, 16.408], [5.153, 1.34, 22.664], [7.511, 4.025, 14.235], [3.582, 9.083, 15.41], [1.046, 10.09, 22.238], [-0.102, 4.842, 22.66], [2.299, 6.594, 20.657], [8.773, 3.049, 16.794], [9.286, 3.355, 14.9], [8.837, 4.908, 19.03], [4.794, 1.318, 17.435], [10.075, 10.091, 20.847], [7.965, 6.334, 16.405], [3.411, 1.095, 18.891], [4.823, 10.091, 20.851], [6.299, 6.59, 22.232], [2.34, 1.344, 22.615], [5.152, 8.34, 22.663], [4.538, 8.218, 17.155], [8.962, 1.342, 21.131], [8.835, 1.325, 18.942], [2.297, 3.096, 20.655], [7.55, 6.595, 20.645], [7.612, 6.423, 18.426], [1.082, 10.352, 16.818], [2.34, 8.343, 22.612], [3.712, 8.341, 21.141], [8.298, 8.32, 18.813], [6.838, 5.89, 14.905], [5.152, 4.841, 22.663], [7.592, 8.342, 22.6], [9.862, 1.504, 14.917], [1.736, 10.116, 18.706], [10.252, 1.369, 17.096], [-0.102, 8.34, 22.66], [4.823, 3.091, 20.851], [5.289, 7.297, 15.254], [6.299, 10.09, 22.233], [8.963, 8.341, 21.13], [5.458, 4.639, 15.622], [8.787, 10.225, 16.842], [6.45, 1.683, 18.315], [4.824, 6.59, 20.849], [3.71, 4.841, 21.142], [2.297, 10.097, 20.656], [3.554, 4.714, 19.106], [1.587, 9.103, 15.603], [5.7, 9.82, 17.618], [5.505, 2.875, 14.224], [0.705, 6.747, 14.123], [6.426, 4.557, 18.308], [4.422, 0.052, 14.39], [0.603, 4.739, 16.587], [3.34, 6.501, 17.022], [4.413, 9.09, 10.891], [0.369, 9.182, 14.066], [9.98, 8.56, 17.324], [9.439, 10.194, 14.971], [1.009, 2.891, 16.775], [7.052, 7.127, 13.243]]}, "notes_on_the_results": {"known_limit": "Where our DFT code holds a lanthanide's 4f shell in the core, it uses pslibrary's PAW files with an added f projector. That projector was set by agreement with VASP, so a repeat in VASP isn't wholly independent. "}, "run_times": ["melt and quench of 2 cells with the learned potential PET-MAD, 64 runs (158 atoms): 2,567 to 4,824 s each on 4 vCPUs (AMD EPYC, Intel Xeon).", "r²SCAN relaxation in our DFT code, 128 runs (158 atoms): 110 to 700 s each on 16 vCPUs (AMD EPYC, Intel Xeon).", "HSE06 single point in our DFT code, 4 runs (158 atoms): 462 to 659 s each on 16 vCPUs (AMD EPYC)."]}